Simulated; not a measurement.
{"formula": "Pb8O3(B2O5)(BO3)2", "space_group": "Aea2", "property": "spin–orbit splittings at the band edges", "method": {"name": "r²SCAN with spin–orbit coupling", "program": "dft", "known_error": "In our tests on 11 semiconductors with no atom heavier than tellurium, r²SCAN's split-off energies were typically 5% under the measured ones (in Carrier and Wei, arXiv:cond-mat/0403409), while its gaps are usually too narrow, and its spin splittings have had only one test against measurement (Sakano et al., arXiv:1205.3005)."}, "notes": ["The bands, and so the gap, were made self-consistent with spin–orbit coupling, with no atom moved.", "Coordinates of k are in the reciprocal axes of the conventional cell.", "The remaining notes are on the crystal's structure and ground state.", "The gap in r²SCAN is typically 20 to 30% too narrow, by our tests.", "With spin–orbit coupling a gap in r²SCAN is usually too narrow, so it needn't be nearer the real one than the gap without."], "caution": "The crystal's structure or ground state is in some doubt; see the notes after the results.", "structure": {"cell": {"a": 15.504, "b": 10.908, "c": 10.054}, "sites": [["Pb", "8b", 0.0809, 0.1235, 0], ["Pb", "8b", 0.1178, 0.4528, 0.1994], ["Pb", "8b", 0.124, 0.3038, 0.6953], ["Pb", "8b", 0.1987, 0.1266, 0.3659], ["B", "8b", 0.0093, 0.1129, 0.4587], ["B", "8b", 0.2449, 0.3769, 0.9601], ["O", "4a", 0, 0, 0.3936], ["O", "4a", 0, 0, 0.8788], ["O", "8b", 0.0284, 0.2889, 0.8986], ["O", "8b", 0.0563, 0.12, 0.5729], ["O", "8b", 0.1598, 0.1275, 0.8084], ["O", "8b", 0.2331, 0.4855, 0.0287], ["O", "8b", 0.2389, 0.2685, 0.5265], ["O", "8b", 0.2421, 0.3791, 0.823]], "relaxed_in": "r²SCAN", "starting_structure": "a measured one from the Crystallography Open Database"}, "values": {"r²SCAN_gap_without_the_coupling_eV": 3.0, "r²SCAN_gap_with_the_coupling_eV": 2.83, "valence_top_at": "Γ", "conduction_bottom_at": "near k = (0, 0.08, 0)", "valence_spin_splitting_meV": 0, "valence_spin_splitting_coefficient_α_eV_Å": "under 0.05", "conduction_spin_splitting_meV": 25, "conduction_spin_splitting_coefficient_α_eV_Å": 0.26}, "ground_state": {"method": "r²SCAN", "program": "dft", "energy_above_hull_meV_per_atom": 0, "magnetic_order": "none"}, "notes_on_the_results": {"notes": ["Without the coupling, neither edge is a threefold level that lies clear of the other bands, so no split-off energy is given.", "Spins at the valence edge: the band's two branches lie within 1 meV of each other. Near Γ they have no splitting that is linear in k, or one with a coefficient under 0.05 eV Å. The fit gives about 0.032, which is too small to be resolved here.", "Spins at the conduction edge: the band's two branches lie 25 meV apart. The edge lies 0.048 Å⁻¹ from Γ, where time reversal makes them meet, and 7.7 meV lower than the band there. Near Γ they part by 2αk, with a linear coefficient α of 0.26 eV Å along [0 1 0], 0.12 along [1 0 0], and next to nothing at right angles to both. The spins circle round the point at right angles to k, in Rashba's pattern. Their component along any one axis makes up at most 82% of their squared length, with each direction of k weighted by its splitting squared. Rashba's pattern makes up 88% of the spins' squared length, with the same weights.", "The remaining notes are on the crystal's structure and ground state.", "The ground state's band edges weren't searched for again with spin–orbit coupling, so its gap with that may be too wide."]}, "run_times": {"this_property": ["r²SCAN+SOC single point with band energies (52 atoms, 16 k-points, with a search for the band edges over many further k-points): 4.9 min on 16 vCPUs (AMD EPYC)."]}}